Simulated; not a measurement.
{"material": "amorphous Hf₆₀Al₁₆Zr₁₆La₈ oxide", "nominal_atomic_percent": {"Al": 5.56, "Hf": 20.83, "La": 2.78, "O": 65.28, "Zr": 5.56}, "how_its_cells_were_made": "The learned potential PET-MAD-S 1.6 cooled 6 melts of about 99 atoms (starting temperature 4100 to 4500 K) at 91 to 99 K/ps, with its pressure corrected to DFT's, to 45% of their starting temperature, and then to 300 K in a few ps. VASP, in r²SCAN+rVV10 without spin, then relaxed each glass's atoms and volume at 0 K. Springs kept the hot anions from pairing. So fast a quench leaves more disorder than a real glass has, and the composition may really crystallise or unmix.", "cells": 6, "density": {"method": "The volume that VASP's r²SCAN+rVV10 gave after the learned potential's quench.", "known_error": "It was 4% from the measured density (root mean square) in 45 oxide glasses and dense films.", "g_per_cm3": 7.71}, "thermal_conductivity": {"method": "Calculated by the harmonic theory of Allen and Feldman, in r²SCAN+rVV10 without spin, by our plane-wave PAW DFT code. That relaxed each cell's atoms again at its volume, to 0.003 eV/Å, and found its force constants by perturbation theory, at 500 eV and Γ. They were interpolated to 4×4×4 wavevectors, with the long-ranged forces of the Born charges. A mode's diffusivity sums its couplings to the others by the heat flux, and we gave that sum's delta function a Gaussian's standard deviation of 1.1 to 1.2 meV, which is four spacings of the lower half of the modes. The modes have Bose–Einstein statistics, and the structure is frozen at every temperature. Anharmonicity, the long free paths of sound waves, any electrons' heat and a film's interfaces are left out.", "known_error": "It usually reads low, and it failed its check on films. For about 55 bulk oxide glasses at room temperature, it gave a median 0.8 of the measured value, and 0.65 to 1.1 for eight in ten. About a quarter of those were measured as diffusivities, which we multiplied by our own heat capacities. For 19 oxide and nitride films the median was 0.8 too, but that range was 0.5 to 1.6, and it predicted the changes between one laboratory's films no better than assuming none. In–Zn and In–Ga–Zn oxides read 0.45 to 0.75, and no oxide of Hf or Zr could be checked. Other temperatures are nearly unchecked, and the cold values can be much lower still, as Si₃N₄'s was at 100 K.", "numerical_tests": "In tests on three to fourteen oxide cells each, other k-points, a higher cutoff or HSE06 moved the value at 300 K by under 2%. Twice the atoms moved Al₂O₃'s by 2%, and SiO₂'s by −1 ± 8%. VASP's force constants, with our own sum, agreed within 3% in two cells.", "cautions": ["Some of these results are doubtful; see the notes after them."], "at_300_k_w_per_m_k": 0.828, "its_standard_error_over_the_cells": 0.02, "by_cell_at_300_k_w_per_m_k": {"1": 0.779, "2": 0.881, "3": 0.848, "4": 0.886, "5": 0.804, "6": 0.768}, "thermal_diffusivity_at_300_k_mm2_per_s": 0.334, "by_temperature_w_per_m_k": {"100 K": 0.39, "150 K": 0.548, "200 K": 0.671, "250 K": 0.762, "300 K": 0.828, "400 K": 0.911, "500 K": 0.957, "600 K": 0.985}, "notes_on_the_results": {"cautions": ["In cell 4, some interpolated modes away from Γ are imaginary, and are left out."]}}, "minimum_thermal_conductivity": {"method": "Cahill and Pohl's formula, for comparison, with the speeds of sound from Voigt's averages of VASP's r²SCAN+rVV10 elastic constants. For those a learned potential proposed how the ions follow a strain.", "known_error": "For about 75 oxides and nitrides, the value at 300 K was a median 1.0 times the measured one, and 0.7 to 1.6 for eight in ten. Such cells' Young's moduli average about a fifth under the measured ones, so the speeds are probably a tenth low.", "longitudinal_and_transverse_speeds_km_per_s": [4.99, 2.66], "at_300_k_w_per_m_k": 0.95, "at_high_temperature_w_per_m_k": 1.1}, "thermodynamics": {"method": "Our harmonic sums over the same r²SCAN+rVV10 modes of our DFT code, at constant volume.", "known_error": "They weren't checked against measurements. They leave out anharmonicity, expansion, the glass transition and the configurational entropy.", "heat_capacity_j_per_g_k": {"100 K": 0.131, "150 K": 0.198, "200 K": 0.251, "250 K": 0.292, "300 K": 0.322, "400 K": 0.36, "500 K": 0.382, "600 K": 0.395}, "vibrational_entropy_at_300_k_j_per_k_and_mole_of_atoms": 19.6, "zero_point_energy_mev_per_atom": 69.5}, "vibrations": {"method": "Our sums over the same harmonic r²SCAN+rVV10 modes and Allen–Feldman diffusivities of our DFT code, with the cells pooled. A participation ratio is 1 where all atoms share a mode's energy equally.", "known_error": "They weren't checked against measurements. In four cells of various glasses, VASP's wavenumbers agreed within about 5 cm⁻¹ (root mean square). So small a cell describes the lowest band poorly, and overstates a localised mode's participation ratio.", "columns": ["per cent of the modes", "their mean diffusivity in mm²/s", "per cent of the conductivity at 300 K", "their mean participation ratio at Γ", "per cent of the infrared intensity at Γ, by the Born charges of every cell"], "by_wavenumber_per_cm": {"0 to 50": [1.6, 0.818, 5.4, 0.14, 0.2], "50 to 100": [7.7, 0.468, 14.3, 0.22, 0.9], "100 to 150": [9.6, 0.379, 14.1, 0.25, 1.7], "150 to 200": [8.5, 0.324, 10.4, 0.33, 3.6], "200 to 250": [7.7, 0.272, 7.7, 0.37, 5.9], "250 to 300": [7.2, 0.28, 7.0, 0.37, 11.3], "300 to 350": [7.0, 0.303, 7.0, 0.37, 12.0], "350 to 400": [7.2, 0.304, 6.7, 0.36, 13.8], "400 to 450": [7.2, 0.312, 6.4, 0.35, 11.8], "450 to 500": [7.0, 0.314, 5.8, 0.34, 10.2], "500 to 550": [6.4, 0.29, 4.5, 0.32, 7.4], "550 to 600": [5.5, 0.294, 3.5, 0.3, 6.2], "600 to 650": [4.3, 0.296, 2.5, 0.29, 4.0], "650 to 700": [3.7, 0.298, 2.0, 0.28, 3.6], "700 to 750": [3.6, 0.258, 1.5, 0.24, 2.6], "750 to 800": [3.2, 0.19, 0.9, 0.17, 2.2], "800 to 850": [1.8, 0.128, 0.3, 0.09, 1.7], "850 to 900": [0.6, 0.11, 0.1, 0.07, 0.5], "900 to 950": [0.2, 0.081, 0.0, 0.02, 0.5]}}, "dielectric_response": {"method": "Perturbation theory in r²SCAN+rVV10 by our DFT code, on a shifted 2×2×2 mesh, with the ions' part from the harmonic modes at Γ. One soft mode can dominate that part in a cell, so these are medians over every cell.", "known_error": "These weren't themselves checked against measurements. In 356 oxide cells both constants were a median 2% above those of a method in VASP, whose static constant erred by about 25% against measured oxides. That one was 1.6 to 1.8 times too high for five of nine films with much La or Zr, and only 0.4 to 0.6 of the four highest measured constants, those of Nb₂O₅, SrTa₂O₆, LaLuO₃ and a bismuth borate.", "electronic_dielectric_constant": 4.22, "static_dielectric_constant": 19.8, "mean_born_charges_e": {"Al": 2.95, "Hf": 4.93, "La": 4.27, "O": -2.44, "Zr": 5.09}}, "run_times": ["r²SCAN+rVV10 relaxation, perturbation theory with a field and Allen–Feldman sums in our DFT code, 6 runs (98 to 103 atoms): 657 to 859 s each on 16 vCPUs (AMD EPYC)."]}